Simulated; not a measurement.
{"formula": "CuAgAuGa", "space_group": "F-43m", "property": "orbital make-up of the electronic states", "method": {"name": "r²SCAN, with Löwdin's projections of the states", "program": "our DFT code", "known_error": "In our tests on 61 crystals, our DFT code and VASP agreed within 0.05 eV on a centre and 1 point on a share nine times in ten, but another choice of orbitals often changes a share by 10 to 60% of itself, and typically moves a centre by 0.1 eV, or by 0.3 for an early metal's d and 0.7 for a metal's p."}, "notes": ["Our DFT code projects the states on free atoms' orbitals, made orthogonal by Löwdin's method, and our own script averages over energy, so counts and shares are approximate.", "A shell's centre is the mean energy of the middle 80% of its filled states, over all its element's atoms, and its marks are the means around their 10% and 90% points. Its count includes its share of the bonds, so a formally empty shell has one too.", "Energies are from the Fermi level, and states are counted down to −12 eV, or −17 for Ga 4s and Ga 4p. A shell may have gaps between its marks, so its centre is a mean and needn't be a level. Weight in a distant band can pull a mark far out, and the centre too.", "Densities of states are of both spins, and are converged to about 5%, except beside narrow peaks and in dips. Those at the Fermi level are averaged over about 0.1 eV, so beside a steep edge they take in its tail.", "The rest of the states lies in shells that aren't named, such as most elements' outer s, or in no orbital, as between the atoms. Most metals' empty p shells aren't projected on, so their neighbours' counts and shares take in part of that weight.", "These states are calculated without spin–orbit coupling, which would split Au 5d."], "structure": {"cell": {"a": 6.256}, "sites": [["Cu", "4a", 0, 0, 0], ["Ag", "4c", 0.25, 0.25, 0.25], ["Au", "4d", 0.75, 0.75, 0.75], ["Ga", "4b", 0.5, 0.5, 0.5]], "relaxed_in": "r²SCAN", "starting_structure": "a calculated one from the Alexandria database"}, "values": {"filled_shells": {"Cu 3d": {"electrons_per_atom": 9.8, "centre_eV": -2.69, "lower_mark_eV": -4.3, "upper_mark_eV": -2.1}, "Ag 4d": {"electrons_per_atom": 9.8, "centre_eV": -5.47, "lower_mark_eV": -6.7, "upper_mark_eV": -3.8}, "Au 5d": {"electrons_per_atom": 9.6, "centre_eV": -5.29, "lower_mark_eV": -6.6, "upper_mark_eV": -3.3}, "Ga 4s": {"electrons_per_atom": 1.4, "centre_eV": -7.09, "lower_mark_eV": -9.6, "upper_mark_eV": -1.3}, "Ga 4p": {"electrons_per_atom": 2.7, "centre_eV": -3.94, "lower_mark_eV": -7.3, "upper_mark_eV": -0.6}}, "states_at_the_fermi_level_per_eV_per_atom": 0.26, "mean_states_per_eV_per_atom_in_ranges_from_the_fermi_level": {"−1.5 to 0 eV": 0.32, "−0.3 to 0 eV": 0.27, "0 to 0.3 eV": 0.26, "0 to 1.5 eV": 0.23}, "shares_at_the_fermi_level_percent": {"Ga 4p": 40, "Ga 4s": 11, "Cu 3d": 10, "Au 5d": 9, "Ag 4d": 5, "the rest": 26}, "states_at_the_fermi_level_per_eV_per_atom_of_its_element": {"Cu 3d": 0.099, "Ag 4d": 0.057, "Au 5d": 0.092, "Ga 4s": 0.12, "Ga 4p": 0.41}}, "ground_state": {"method": "r²SCAN", "program": "our DFT code", "energy_above_hull_meV_per_atom": 89, "magnetic_order": "none"}, "notes_on_the_results": {"notes": ["Within 1.5 eV of the Fermi level the density of states, per eV and atom and averaged over about 0.1 eV, is highest (0.38) at the lower end of that range. Within 1.5 eV of the Fermi level it is lowest (0.17) at the upper end of that range."]}, "run_times": {"this_property": ["Our DFT code, r²SCAN single point with density of states (4 atoms, 10×10×10 k-mesh, 18×18×18 k-mesh for the density of states): 28 s on 4 vCPUs (Intel Xeon)."]}}